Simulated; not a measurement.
{"formula": "Ba2MnZrSe5", "space_group": "Cmc2_1", "property": "Bader charges", "method": {"name": "r²SCAN+rVV10, with Bader's analysis of the density", "program": "our DFT code", "known_error": "In our tests on over 100 crystals, our DFT code's and VASP's mean charges of an element differed by 0.01 e in the median, and by about 0.3 e at most, in perchlorates, where our DFT code's match a calculation with all the electrons."}, "notes": ["Sites are numbered by element in the order of the structure's list, and are given only where an element's atoms differ by 0.05 e or more.", "A Bader charge is not an oxidation state: in a salt it's usually smaller, and in an alloy it also counts how the atoms share the space.", "Our own script averages the atoms' charges, and gives any maximum of the density on a bond between two like atoms of a non-metal or metalloid to those atoms.", "The remaining notes are on the crystal's structure and ground state.", "Without a U, the gap in r²SCAN+rVV10 of a compound with moments on an open d shell can be several times too narrow.", "r²SCAN+rVV10 can choose the wrong magnetic order, or give one to a crystal that really has none."], "values": {"mean_charges_e": {"Ba": 1.45, "Mn": 1.07, "Zr": 2.06, "Se": -1.2}, "charges_of_unlike_sites_e": {"Se1": -1.14, "Se2": -1.19, "Se3": -1.22, "Se4": -1.23, "Se5": -1.24}, "mean_basin_volumes_Å3": {"Ba": 26.6, "Mn": 14.6, "Zr": 14.0, "Se": 34.2}}, "structure": {"cell": {"a": 4.17, "b": 18.48, "c": 13.121}, "sites": [["Ba", "4a", 0, 0.1116, 0], ["Ba", "4a", 0, 0.127, 0.374], ["Mn", "4a", 0, 0.4389, 0.2429], ["Zr", "4a", 0, 0.2073, 0.6682], ["Se", "4a", 0, 0.0603, 0.6372], ["Se", "4a", 0, 0.2873, 0.0334], ["Se", "4a", 0, 0.3059, 0.3102], ["Se", "4a", 0, 0.3483, 0.6835], ["Se", "4a", 0, 0.5007, 0.4077]], "relaxed_in": "r²SCAN+rVV10", "starting_structure": "a calculated one from the Alexandria database"}, "ground_state": {"method": "r²SCAN+rVV10", "program": "our DFT code", "energy_above_hull_meV_per_atom": 27, "magnetic_order": "antiferromagnetic"}, "run_times": {"this_property": ["Our DFT code, r²SCAN+rVV10 single point with Bader charges (36 atoms, 40 k-points, spin-polarised): 3.2 min on 16 vCPUs (AMD EPYC)."]}}